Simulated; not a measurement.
{"film": "amorphous In–Ga–Zn oxide (In:Ga:Zn = 5:1:6)", "defect": "one added H", "method": "Plane-wave PAW DFT in VASP 6.6.1, with the potentials In_d, Ga_d_GW, Zn, O and H, at 450 eV, in a periodic amorphous cell of about 72 metal atoms, made self-consistent at the one k-point (¼, ¼, ¼). Each run begins with a rough one in PBEsol, which in a charged cell gives a BRMIX warning, as it starts from neutral atoms. Every run is a single point at a structure that r²SCAN relaxed in our DFT code, in a cell that a learned potential had quenched. A defect's structure is a minimum from a search about one site. It needn't be the lowest there, nor its charge the stable one. The cell has one defect for about 100 O, and a uniform background cancels any charge. Its O are matched to the perfect film's by the least movement, which also names any vacant site, and a distance from the defect is from the nearest of that site and its H. r²SCAN and LAK are meta-GGAs, and HSE06 is a screened hybrid. A shift is a core electron's binding energy, as XPS sees it, less its element's mean in the perfect cell. An initial-state shift has no hole, and is that of the depth of r²SCAN's 1s level, for the metals too. A shift with the hole comes from the cost in total energy of taking an electron from one atom's O 1s, In 3d, Ga 2p or Zn 2p shell and out of the cell, while the valence electrons relax, without spin, and the atoms and the other core electrons are held. That cost less the 1s level's depth is set against its mean over eight O, or two atoms of that metal, drawn at random from the perfect cell, and the difference is added to the initial-state shift. A defect's cell is aligned with the perfect one on the levels of the half of the atoms that lie furthest from the defect. The atoms described are any hydroxyl's O, the nearest metal to any H on metal and, where electrons are trapped, the nearby metal or pair of metals whose spheres gain most s electrons in r²SCAN. Beside an H, those must also match the metals that hold the electrons in our DFT code. If that leaves no O or no metal, the most changed one is added, which is that within 4 Å whose 1s level the defect moves most, up or down. In, Ga and Zn count as bonded to O within 2.65, 2.35 and 2.5 Å, and to H within 2.45, 2.2 and 2.25, and H to O within 1.3.", "film's_making": "The film is modelled by 7 cubic, periodic and stoichiometric cells of 162 atoms, with no surface and no hydrogen of their own. A learned potential cooled each from a melt, at 10 K/ps from 1,900 to 700 K, at no pressure. 1 more of this film's cells was dropped for beginning to crystallise. r²SCAN relaxed the cells to zero pressure, though a cube keeps a shear stress of about 1 GPa, and aged them: it put a vacancy (neutral, and +2) or a proton at each O, or a hydride beside each metal atom, relaxed, undid that and relaxed again, and kept any form that was over 0.04 eV lower with no O–O or metal–metal bond. A wider search can still find lower ones. A sputtered or ALD film isn't made so, and its structure may differ.", "known_errors": "An initial-state shift can have the wrong sign beside a defect: in our first 450 or so defects, r²SCAN's hole added 0.4 to 1.0 eV at a hydroxyl, and took 0.3 to 1.0 eV from a metal with trapped electrons, 0.2 ± 0.1 from a hydride's metal and 0.1 ± 0.2 from an O beside a vacancy. Beside a charged defect that was alone, with no free carriers, the shifts would be roughly 0.2 eV higher for each positive charge and lower for each negative one, which can be 100% of them, and that isn't added. The few drawn atoms leave the zero of the shifts with a hole unsure by about 0.04 eV, or 8% of a shift of 0.5 eV. In five defects' cells, a cutoff of 600 eV or four k-points moved r²SCAN's shifts by at most 0.01 eV, or 2% of their mean size. Between gases, such shifts were within about 5% of those of PySCF with all electrons, though each metal had only two or three gases. No larger cell was tried, and no second code has repeated a film.", "lab_check": "Against hydroxyls' measured O 1s shifts in eight crystalline hydroxides and oxyhydroxides, r²SCAN's were 14% (0.16 eV) off on average, mostly too small, which passes our bar of 25%. LAK's and HSE06's were 12% off. In amorphous InGaZnO₄, ZnGa₂O₄ and ZnAl₂O₄, seven separations of O 1s from a metal's line, less the same in that metal's own oxide, were 92% (0.23 eV) off in r²SCAN, which misses that bar, though the sources themselves scatter by 0.1 to 0.3 eV. The shifts of metal–metal bonds in GaSe and InSe had the right sign and were 33% too small, but are too few for a test. No shift at a vacancy or a hydride was checked.", "series": "XPS shifts: added H atoms in amorphous In–Ga–Zn oxide (In:Ga:Zn = 5:1:6)", "cell": {"name": "cell 6, site 133", "atoms_with_no_defect": "In30 Ga6 Zn36 O90", "side_Å": 12.75, "film's_density_g/cm³": 6.14}, "charge": "−1", "hydrogen_is": "H on metal", "atoms_within_4_Å_of_the_defect_or_described_below,_by_their_numbers_in_this_cell,_xyz_in_Å": "H 162: 0.00 0.00 0.00; In 9: -0.41 -1.69 0.35; In 16: 1.63 0.49 -0.84; O 147: -1.01 1.92 0.32; O 76: 0.89 -0.88 -2.22; O 133: 0.17 -1.10 2.37; O 113: -2.55 -0.92 0.69; In 7: -2.62 0.88 -0.52; O 144: 0.54 1.71 -2.18; O 136: 2.40 1.52 0.79; O 142: 2.76 -1.09 0.53; O 152: -2.02 -0.10 -2.29; Ga 35: -0.41 0.26 -3.09; O 127: 1.15 -3.10 -0.41; O 93: -1.71 -2.72 -1.14; In 20: 2.24 -0.91 2.53; In 15: -0.55 3.33 -1.09; Zn 61: -1.53 2.64 1.99; In 19: -0.18 0.62 3.72; O 155: -2.20 0.96 3.13; O 81: -1.31 -3.43 1.46", "about_this_form": ["This form came from a search for H on metal, which usually isn't the lowest at this charge: in r²SCAN a hydroxyl beside a metal–metal bond is often lower.", "The film doesn't go back once this defect is undone, so its changes include a lasting rearrangement."], "atoms": [{"line": "O 1s of atom 76", "is": "the most changed O within 4 Å", "neighbours_(and_how_many_O_each_metal_has)": "Ga at 1.94 Å (5 O), In at 2.04 Å (6 O), In at 2.09 Å (5 O)", "from_the_defect_Å": 2.55, "in_the_perfect_film": "In at 2.09 Å (5 O), In at 2.12 Å (5 O), Ga at 2.16 Å (5 O), In at 2.23 Å (6 O)", "moved_from_there_Å": 0.83, "initial-state_shift_in_r²SCAN_eV": -0.87, "of_which_the_change_from_the_perfect_film_eV": -1.27, "shift_with_the_hole_eV": {"r²SCAN": -0.77, "LAK": -0.78, "HSE06": -0.8}}, {"line": "In 3d of atom 9", "is": "the nearest metal to an H on metal", "neighbours": "O at 2.18, 2.23, 2.24, 2.25 and 2.30 Å; H at 1.77 Å; nearest metal Zn at 2.96 Å", "from_the_defect_Å": 1.77, "in_the_perfect_film": "O at 2.10, 2.20, 2.22, 2.23, 2.25 and 2.25 Å; nearest metal Zn at 3.04 Å", "moved_from_there_Å": 0.1, "initial-state_shift_in_r²SCAN_eV": -0.08, "of_which_the_change_from_the_perfect_film_eV": -0.11, "shift_with_the_hole_eV": {"r²SCAN": -0.28, "LAK": -0.28, "HSE06": -0.31}}], "other_atoms_within_4_Å": {"columns": "the atom (and its neighbours), its distance from the defect in Å, its initial-state shift in r²SCAN, and the change in that from the perfect film, in eV", "rows": ["In 16 (5 O and 1 H, was 5 O) 1.90 -0.35 -0.73", "O 147 (In2Zn, was In3Zn) 2.20 -0.47 -0.55", "O 133 (In3) 2.62 -0.82 -0.23", "O 113 (In4) 2.80 -0.15 -0.21", "In 7 (6 O) 2.81 -0.26 -0.14", "O 144 (In3Ga) 2.83 -0.22 -0.40", "O 136 (In3, was In4) 2.95 -0.55 -0.42", "O 142 (In4, was In3) 3.01 -0.32 0.32", "O 152 (InGaZn) 3.06 -0.51 -0.30", "Ga 35 (5 O) 3.13 -0.42 -0.45", "O 127 (In3Zn) 3.33 -0.31 0.01", "O 93 (In3Zn) 3.41 -0.41 -0.15", "In 20 (5 O, was 6 O) 3.50 -0.43 0.13", "In 15 (5 O) 3.55 -0.59 -0.48", "Zn 61 (5 O) 3.64 -0.11 -0.20", "In 19 (6 O) 3.77 -0.35 0.03", "O 155 (In2Zn2) 3.95 0.04 0.04", "O 81 (In2GaZn) 3.96 0.36 -0.03"]}, "initial-state_shifts_in_r²SCAN_of_the_cell's_90_O": {"mean_change_from_the_perfect_film_of_the_12_within_4_Å_eV": -0.27, "greatest_eV": {"here": 0.84, "at_the_same_sites_in_the_perfect_film": 0.93}, "number_over_+0.8_eV": {"here": 2, "at_the_same_sites_in_the_perfect_film": 1}}, "rough_addition_to_the_shifts_beside_the_defect_if_it_were_alone,_with_no_background_or_free_carriers,_as_a_point_charge_in_the_film's_calculated_static_permittivity_eV": -0.19, "mean_seconds_for_one_hole_on_16_vCPUs,_with_the_last_two_starting_from_r²SCAN's_orbitals": {"the start in PBEsol": 256, "r²SCAN": 435, "LAK": 534, "HSE06": 2798}, "run_times": ["r²SCAN ground state, with core levels and field gradients, in VASP, 2 runs (162 to 163 atoms): 601 to 634 s each on 16 vCPUs (AMD EPYC, Intel Xeon).", "single points with a core hole in r²SCAN, then LAK, then HSE06, in VASP, 2 runs (163 atoms): 3,162 to 4,888 s each on 16 vCPUs (AMD EPYC).", "LAK ground state, with core levels and field gradients, in VASP (163 atoms): 541 s on 16 vCPUs (AMD EPYC).", "HSE06 ground state, with core levels and field gradients, in VASP (163 atoms): 3,430 s on 16 vCPUs (AMD EPYC)."]}